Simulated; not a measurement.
{"formula": "BaNi(SeO3)2", "space_group": "C2/c", "property": "refractive index and optical absorption", "method": {"name": "r²SCAN+U by independent particles, moved to HSE06's gap, without excitons, local fields, phonons or spin–orbit coupling", "program": "dft", "known_error": "We have no test on magnets, and in our tests on 54 other crystals with direct gaps over 1.2 eV, it missed the refractive index measured below the gap by 3% on average."}, "notes": ["In a magnet one shift for all transitions is crude, and those within an ion's own shell, which colour many such crystals, are missing.", "The onsets share the error of HSE06's gap. In our tests on 44 magnetic insulators of 3d metals, HSE06 missed the measured gap, mostly an edge of absorption, by 0.7 eV on average, and was usually too wide.", "Coordinates of k are in the reciprocal axes of the conventional cell.", "The remaining notes are on the crystal's structure and ground state.", "In our tests on oxides of divalent Mn or Ni, the gap in r²SCAN with a U was mostly too narrow, by up to 1.8 eV.", "r²SCAN+U can choose the wrong magnetic order, or give one to a crystal that really has none."], "caution": "The crystal's structure or ground state is in some doubt; see the notes after the results.", "structure": {"cell": {"a": 7.824, "b": 5.202, "c": 15.921, "beta": 97.52}, "sites": [["Ba", "4e", 0, 0.0185, 0.25], ["Ni", "4a", 0, 0, 0], ["Se", "8f", 0.1619, 0.4965, 0.4104], ["O", "8f", 0.0676, 0.209, 0.906], ["O", "8f", 0.0062, 0.2949, 0.0811], ["O", "8f", 0.189, 0.4592, 0.3084]], "relaxed_in": "r²SCAN+U (U = 2.4 eV on Ni)", "starting_structure": "a calculated one from the Open Quantum Materials Database"}, "values": {"refractive_index_at_long_wavelengths": 1.85, "electronic_permittivity": 3.43, "refractive_index_at_589_nm": 1.9, "refractive_index_at_589_nm_by_polarisation": {"at 26° from c": 1.85, "along b": 1.91, "at 18° from a": 1.93}, "birefringence_at_long_wavelengths": 0.074, "birefringence_at_589_nm": 0.076, "abbe_number": 26, "onset_of_direct_absorption_at_1_per_μm_eV": 3.75, "onset_above_band_gap_eV": 0.25, "onset_of_direct_absorption_at_10_per_μm_eV": 4.06, "direct_absorption_at_589_nm_per_μm": 0, "efficiency_of_an_ideal_solar_cell_0.5_μm_thick_by_direct_absorption_percent": 0.4}, "ground_state": {"method": "r²SCAN+U", "program": "dft", "energy_above_hull_meV_per_atom": 68, "magnetic_order": "ferromagnetic", "kind_of_order_is_decided_in_this_method": false}, "notes_on_the_results": {"notes": ["Every transition is moved up by 0.95 eV, which makes the least direct gap 3.75 eV, as in HSE06. The band gap in HSE06 is 3.50 eV, and without a phonon or the flip of a spin nothing is absorbed between the two.", "The transition across r²SCAN+U's least direct gap, at the zone-boundary point k = (1, 0, 0), is allowed: its Kane energy 2|p|²/m is 1.14 eV, as a mean over polarisations.", "Some polarisation reaches 1 per μm at 3.75 eV, and at 4.26 eV all of them do, a spread of 0.51 eV. The first polarisation lies at 20° from a and the last at 19° from c, 83° apart.", "Up to 11 eV, the mean ε₂, smoothed by 0.1 eV, has peaks of 1.5 at 4.3 eV, 3.6 at 7.1 eV and 3.0 at 8.6 eV.", "The remaining notes are on the crystal's structure and ground state.", "The crystal lies 68 meV per atom above another structure of this formula, one built by analogy with a form of BaCoSe₂O₆, in space group Pnma.", "The magnetic order is undecided, since the lowest states are too close to rank with confidence."]}, "run_times": {"this_property": ["HSE06 single point with band energies (20 atoms, 30 k-points, bands at 4 k-points, spin-polarised): 85 s on 16 vCPUs (AMD EPYC).", "r²SCAN+U single point with independent-particle optics (20 atoms, 128 k-points, 184 bands, k·p interpolation between the k-points, spin-polarised): 76 s on 16 vCPUs (AMD EPYC).", "r²SCAN+U single point with independent-particle optics (20 atoms, 128 k-points, 1 k-point for the optics, 54 empty bands, spin-polarised): 87 s on 16 vCPUs (AMD EPYC).", "Together these used 66 vCPU-minutes."]}}